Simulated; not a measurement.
{"formula": "Ti4TaIn3", "space_group": "I4/mmm", "property": "magnetic ground state among collinear orders", "method": {"name": "r²SCAN", "program": "dft", "known_error": "On metals with no moment on V to Ni or in an f shell in our tests, it told rightly whether a magnet has a net moment or is an antiferromagnet in 4 of 7, gave moments to 7 of 18 that have no magnetic order, and made weak magnets' moments several times too large. Its competing phases and elements may have used any of our builds. Put on one zero, their energies agreed within 0.13 meV per atom in nine of ten, but about one magnetic run in fifty ended in another state."}, "notes": ["The values leave out spin–orbit coupling."], "structure": {"cell": {"a": 4.613, "c": 13.836}, "sites": [["Ti", "8g", 0, 0.5, 0.1196], ["Ta", "2a", 0, 0, 0], ["In", "2b", 0, 0, 0.5], ["In", "4e", 0, 0, 0.2435]], "relaxed_in": "r²SCAN", "starting_structure": "a calculated one from the Alexandria database"}, "values": {"magnetic_order": "none", "kind_of_order_is_decided_in_this_method": true, "net_moment_μB_per_formula_unit": 0.0}, "ground_state": {"method": "r²SCAN", "program": "dft", "energy_above_hull_meV_per_atom": 17}, "notes_on_the_results": {"notes": ["No lower state came from starting with parallel spins."]}}